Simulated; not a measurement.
{"formula": "Ba2Ca2OSe2F2", "space_group": "I4/mmm", "property": "band gap", "method": {"name": "HSE06, without phonons or spin–orbit coupling, but for the values that name the coupling", "program": "dft"}, "notes": ["HSE06's band edges were sought on its k-mesh, at points where the ground state's bands lie at or near their edges, and where its own levels pointed to a narrower gap. So a place that symmetry doesn't fix is usually taken from those bands, and is only rough.", "Coordinates of k are in the reciprocal axes of the conventional cell."], "values": {"band_gap_eV": 4.19, "gap_type": "indirect", "valence_top_at": "near k = (0.08, 0.08, 0)", "conduction_bottom_at": "zone-boundary point k = (0, 0, 1)", "least_direct_gap_eV": 4.33, "least_direct_gap_at": "zone-boundary point k = (0, 0, 1)", "band_gap_with_spin_orbit_eV": 4.12}, "structure": {"cell": {"a": 4.557, "c": 19.308}, "sites": [["Ba", "4e", 0, 0, 0.1783], ["Ca", "4c", 0, 0.5, 0], ["O", "2a", 0, 0, 0], ["Se", "4e", 0, 0, 0.3973], ["F", "4d", 0, 0.5, 0.25]], "relaxed_in": "r²SCAN", "starting_structure": "a calculated one from the Open Quantum Materials Database"}, "ground_state": {"method": "r²SCAN", "program": "dft", "energy_above_hull_meV_per_atom": 80, "band_gap_eV": 3.61, "magnetic_order": "none"}, "notes_on_the_results": {"notes": ["The gap with spin–orbit coupling is HSE06's, less the 0.07 eV that the coupling takes from the gap in r²SCAN on this structure."], "on_the_method": {"known_error": "In our tests on crystals other than halides to which it gave 4 to 6 eV, HSE06 missed 14 measured band gaps by 0.4 eV on average, nearly always too narrow, and 28 edges of absorption by as much, either way."}}, "run_times": {"this_property": ["HSE06 single point with band energies (9 atoms, 25 k-points, bands at 3 k-points): 13 s on 16 vCPUs (AMD EPYC).", "r²SCAN+SOC single point with band energies (9 atoms, 75 k-points, with a search for the band edges over many further k-points): 14 s on 16 vCPUs (Intel Xeon).", "Together these used 7.2 vCPU-minutes.", "Of these, the runs added for a study of the band edges with spin–orbit coupling (methods run: r²SCAN+SOC) used 3.7 vCPU-minutes.", "A calculation may also rest on runs that weren't added for it."]}}